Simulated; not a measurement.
{"formula": "MgSiO3", "space_group": "R-3", "property": "the elastic constants, and the bulk, shear and Young's moduli", "method": {"name": "small strains, starting from the crystal as relaxed in AM05", "program": "VASP 6.6.1", "run_in": "AM05", "as_run": ["VASP strained the relaxed crystal, in AM05."], "in_general": "The cell is strained slightly along each independent direction, its atoms are relaxed, and the elastic constants are read from the stresses, in the ground state's own method and magnetic order. The moduli are Hill's means for a dense polycrystal at 0 K. They say how a perfect crystal gives at first, and nothing of when it yields or breaks. Our DFT code, VASP or ABINIT gives the forces and stresses, and our own scripts fit the constants to them. Outside our DFT code they also relax the atoms, and they correct VASP's stress for its cutoff."}, "notes": ["VASP strained the relaxed crystal, in AM05."], "values": {"bulk_modulus_in_GPa": 196, "shear_modulus_in_GPa": 124, "Young's_modulus_in_GPa": 306}, "structure": {"cell": {"a": 4.751, "c": 13.623}, "sites": [["Mg", "6c", 0, 0, 0.1396], ["Si", "6c", 0, 0, 0.3418], ["O", "18f", 0.0115, 0.3816, 0.9264]], "relaxed_in": "AM05", "starting_structure": "a calculated one from the Materials Project"}, "notes_on_the_results": {"notes": ["Elastic constants in GPa (atoms relaxed under strains of about 1%, x along a and y in the plane of a and b): C₁₁ = 433, C₁₂ = 143, C₁₃ = 73.7, C₃₃ = 344, C₄₄ = 99.0, C₁₄ = 16.4, C₁₅ = 24.7.", "A polycrystal, by Hill's mean: bulk modulus 196 GPa, shear modulus 124 GPa, Young's modulus 306 GPa, Poisson's ratio 0.24."]}, "run_times": {"this_calculation": ["The learned potential PET-OMat, finite-difference Hessian to precondition DFT's relaxation, 4 runs (10 atoms): 10 to 12 s each on 4 vCPUs (Intel Xeon), summing to 44 s.", "VASP, AM05 relaxation in a fixed cell for the elastic constants, 4 runs (10 atoms, 6×6×6 k-mesh): from 63 s (2 steps) to 1.7 min (3 steps) on 16 vCPUs, summing to 5.6 min.", "Together these used 92 vCPU-minutes."]}}